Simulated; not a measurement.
{"formula": "WPt2", "space_group": "Immm", "property": "vacancy", "of": {"defect": "W vacancy", "charge": 0}, "method": {"name": "r²SCAN supercell, relaxed in a fixed cell", "program": "dft", "known_error": "In 25 pure metals the vacancy's energy was 0.3 eV from the measured one on average and up to 1.1 eV off; no alloy or metallic compound was checked, and of magnetic compounds only two oxides, whose O vacancies were 0.3 and 0.9 eV too high."}, "notes": ["It is in a supercell of 48 atoms that repeats every 9.7 Å.", "In the compound the chemical potential of W is at most its element's, and wherever it is lower, the vacancy costs less by as much.", "The values leave out spin–orbit coupling."], "structure": {"cell": {"a": 2.773, "b": 3.954, "c": 8.3}, "sites": [["W", "2a", 0, 0, 0], ["Pt", "4i", 0, 0, 0.3369]], "relaxed_in": "r²SCAN", "starting_structure": "a calculated one from the Materials Project"}, "values": {"formation_energy_with_its_atom_put_in_its_element_eV": 2.12, "the_same_with_no_atom_moved_eV": 2.23, "element_as": "bcc W (space group Im-3m)", "change_of_net_moment_muB": 0.0}, "ground_state": {"method": "r²SCAN", "program": "dft", "energy_above_hull_meV_per_atom": 0, "magnetic_order": "none"}, "notes_on_the_results": {"notes": ["Relaxing moves the nearest atoms: 10 Pt by under 0.01 Å on average; 2 W by 0.04 Å inwards on average.", "A learned potential (PET-OMat) gave DFT its first guess, and found no other low minimum by pushing the atoms around this vacancy."]}, "run_times": {"this_property": ["The learned potential PET-OMat, relaxations of a supercell with a vacancy (47 atoms, 1 defect position): 26 s on 16 vCPUs (AMD EPYC).", "r²SCAN relaxation in a fixed cell, 2 runs (3×3×3 k-mesh): 21 s (48 atoms, 5 steps) and 24 s (47 atoms, 4 steps) on 16 vCPUs (AMD EPYC).", "r²SCAN single point, 4 runs (47 atoms): from 15 s (3×3×3 k-mesh) to 78 s (6×6×6 k-mesh) on 16 vCPUs (AMD EPYC), summing to 2.9 min.", "r²SCAN single point, 2 runs (3 atoms): 4 s (432 k-points) and 11 s (3,456 k-points) on 4 vCPUs (AMD EPYC).", "Together these used 66 vCPU-minutes.", "Its runs, timed or not, include those on the perfect crystal, but not any shared ones behind its element's energy."]}}